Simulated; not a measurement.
{"formula": "Lu2O2(O2)", "space_group": "C2/m", "property": "point defect", "of": {"defect": "F on O's site", "site": ["O", "4i", 0.1454, 0, 0.8535]}, "method": {"name": "r²SCAN supercell at one k-point, searched from several starting structures in PBEsol, corrected for its size, and set against HSE06's band edges", "program": "VASP 6.6.1, with our DFT code for the band edges and the permittivity, and pydefect 0.10.1 for the correction"}, "notes": ["The remaining notes are on the crystal's structure and ground state.", "The gap in r²SCAN is typically 20 to 30% too narrow, by our tests."], "caution": "Some of these results are doubtful; see the notes after them.", "structure": {"cell": {"a": 6.762, "b": 3.577, "c": 6.035, "beta": 95.77}, "sites": [["Lu", "4i", 0.1795, 0, 0.2278], ["O", "4i", 0.1454, 0, 0.8535], ["O", "4i", 0.4042, 0, 0.5478]], "relaxed_in": "r²SCAN", "starting_structure": "a calculated one from the Alexandria database"}, "values": {"host_band_gap_eV": 5.93, "stable_charges": [1, -1], "transition_levels": [{"charges": "+1/-1", "above_valence_band_eV": 1.85, "below_conduction_band_eV": 4.08}], "formation_energy_with_fermi_level_at_valence_band_top_eV": {"+1": -0.49, "0": 1.9, "-1": 3.21}, "formation_energy_with_fermi_level_in_mid_gap_eV": 0.24, "growth_for_these_energies": {"chemical_potentials_from_elements_at_0_K_eV": {"F": -2.8, "O": 0.0}, "in_equilibrium_with": ["the phases into which the crystal would decompose, in its place", "solid Lu₂O₃ from the Materials Project", "solid LuOF from the Materials Project"]}}, "ground_state": {"method": "r²SCAN", "program": "our DFT code", "energy_above_hull_meV_per_atom": 25, "magnetic_order": "none"}, "notes_on_the_results": {"notes": ["Charges from +1 to −1 were calculated, in a supercell of 72 atoms whose images lie 9.5 Å apart. There, at one mean-value k-point, away from Γ, VASP relaxed 15 defect structures with PBEsol, and then, with r²SCAN, the best at each charge that the defect held. A relaxation stops, often at its first step in the second functional, once it is predicted to gain under 4 meV more in the first or 8 meV in the second, and that gain is counted. One that runs out of steps may have up to 50 meV left. The size correction (after Kumagai and Oba) uses a static permittivity of 10.1 to 11.4 by axis. Of two sites it is on the one that is lowest at a charge of +1, by 1.20 eV in PBEsol. Its other charges were started only there, and on another site its levels may differ.", "Aligned by the mean electrostatic potential, HSE06's valence-band top lies 0.93 eV below r²SCAN's, and its conduction-band bottom 0.72 eV above r²SCAN's, whose gap is 4.28 eV with the supercell's settings. Unless it is said below, a deep level stays put while those edges move, so its depth changes by that edge's shift.", "The level (+1/−1) takes more than one electron at once (negative U), and there the charge 0 lies 0.54 eV higher.", "At a charge of +1, it has 4 Lu at 2.29 to 2.42 Å and 4 O at 2.61 to 2.76 Å, where O had 4 Lu at 2.20 to 2.25 Å and 4 O at 2.67 to 2.80 Å. At a charge of −1, it has 6 Lu at 2.37 to 2.84 Å and 8 O at 2.38 to 2.84 Å, where O had 4 Lu at 2.20 to 2.25 Å and 1 O at 2.67 Å (of which 1 Lu is now 4.51 Å away), and lies 2.2 Å off the site, and one O atom has moved 2.4 Å towards the defect's site.", "By these energies the crystal can't form from O₂ at 1000 K and 1 bar (−1.10 eV for O), so, of the growths that its competing phases allow, the one that needs the least of that gas is taken, whether or not it is the best. These energies put the crystal 20 meV per atom above its competing phases of other formulas, which is within the functional's error, so it is taken as level with them, which narrows the chemical potentials' range or fixes them.", "With the Fermi level less than 0.49 eV above the valence-band top, or less than 2.72 eV below the conduction-band bottom, its energy is below zero, so it would form until it had pushed the Fermi level back.", "At a charge of −1 it has moved so far that it is really an interstitial beside a vacancy. Only the nearest neighbours are listed, so longer bonds may be left out. HSE06 often makes so wide a gap too narrow, by a few tenths of an eV or, in the widest, by over 2 eV, so levels may lie further from one edge or both than is given, and one just inside the true gap may be missed. The edges' error also passes into the formation energies of charged states, and of those with a shallow or localised carrier."], "on_the_method": {"known_error": "Twenty donors' levels were 0.15 eV from measured ones on average, but the seven deeper than 0.1 eV were 0.4 off and the worst 1.4; formation energies were 0.5 eV off for Schottky and Frenkel pairs, nearly all in halides, and a like calculation of neutral oxygen vacancies was 0.8 eV off."}}, "run_times": {"this_property": ["Our DFT code, r²SCAN single point (6 atoms, 128 k-points): 6 s on 4 vCPUs (AMD EPYC).", "Our DFT code, HSE06 single point with band energies (6 atoms, 81 k-points, bands at 8 k-points): 38 s on 16 vCPUs (Intel Xeon).", "Our DFT code, r²SCAN single point with band energies (6 atoms, 256 k-points, bands at 4 k-points): 7 s on 4 vCPUs (Intel Xeon Platinum 8488C).", "Our DFT code, r²SCAN DFPT Γ-point phonons, permittivity and Born charges with their ground state (6 atoms, 128 k-points, further k-points of its own for the field's response): 11 s on 16 vCPUs (AMD EPYC).", "pydefect, finite-size charge corrections, 14 runs: 2 to 3 s each on 4 vCPUs, summing to 33 s.", "Its runs, timed or not, include those on the perfect crystal, and any on an element, but not those behind its hull of competing phases."]}}